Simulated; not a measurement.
{"molecule": "SiMe3(OEt)", "what": "The cross section and rate for the ionisation of ethoxytrimethylsilane by electrons, with its polarisability, in the gas", "formula": "C5H14OSi", "ligands": {"Me": "methyl", "OEt": "ethoxo"}, "about": "Each species is calculated as one molecule in vacuum, in its lowest form found. Molecules are chosen to fill series, and some have never been made.", "series": ["The ions of Si(OEt)X3, in the gas", "The ions of SiMe3X, in the gas", "The ions of SiMeₙ(OEt), in the gas", "The ions of SiMe₄₋ₙ(OEt)ₙ, in the gas"], "method": {"structure": "The lowest form found of the neutral, a singlet, from starts that the learned potential OrbMol-v2 proposed. It was relaxed in ωB97X-D3(BJ), in PySCF.", "cross_section": "The binary-encounter-Bethe (BEB) model of Kim and Rudd (Phys. Rev. A 50, 3954), a formula with no fitted constant, on the binding and kinetic energies of Hartree–Fock orbitals from PySCF 2.15.1. Those are in def2-TZVP. The level with the largest share (92%) of the orbital that ωB97X-D3(BJ)'s ion lacks is moved to ωB97M-V's vertical ionisation energy, as is any that lies above that, and the others keep Hartree–Fock's energies, which are often too deep. The rates depend strongly on those levels, so they're rougher than the peak. It's the total over all the ions that a collision gives, but leaves out excitation followed by autoionisation. Orbitals of like energies are listed together. Atoms beyond Ne have that basis uncontracted, and SBKJC core potentials, after Huo and Kim (Chem. Phys. Lett. 319, 576). Ionisation from those cores is left out.", "on_G₀W₀'s_levels": "The same sum, on ωB97X-D3(BJ)'s orbitals in that basis, with their binding energies from PySCF's G₀W₀ (density-fitted, by analytic continuation), and with no level moved. Each estimates a band of the photoelectron spectrum, without spin–orbit coupling, though beyond about 20 eV a real band often breaks up into satellites. Levels that DFT puts deeper than 40 eV only keep DFT's energies, and are marked so. A level's make-up is Löwdin's, in the free atoms' orbitals.", "dipole_and_polarisability": "ωB97M-V without its VV10 term, in PySCF, with all electrons in x2c-TZVPPall and diffuse functions. The polarisability is the electronic part alone, from the dipole in small static fields."}, "checks_against_measurements": ["On 13 measured peak cross sections of main-group molecules (etchants, CO2 and halides of Si, Ga, Ge and Sn), BEB on Hartree–Fock's levels is off by a mean of 1.54 Å² (20.6%), and it misses the limits that were set beforehand (20% in values, 50% in their differences, and 85% of those with the right sign). Its mean signed error is -9.8%, and its largest is 3.71 Å². Its differences between related molecules are 38% off, and 10 of the 11 that are clearly not zero have the right sign. On those 13, BEB on G₀W₀'s levels is off by 22.7%, and misses the limits too. On 7 more (alcohols, oxides of nitrogen and C2H2), which are too few to judge, the two are off by 12.5% and 20.6%, or 16.1% and 19.5% with a rough value for SiMe4.", "The rates, and the cross sections away from the peak, aren't checked.", "On 240 measured photoelectron bands up to 20 eV, of 50 small closed-shell molecules with no metal (matched in order), G₀W₀ is off by a mean of 0.24 eV (1.6%) and at most 1.0 eV, which passes the limit of 3% that was set beforehand. On 58 measured first bands of closed shells, many with heavy atoms, G₀W₀ is off by a mean of 0.15 eV (1.3%) and at most 0.5 eV, which passes the limit of 3% that was set beforehand. Radicals' aren't checked.", "On 16 measured polarisabilities (of hydrides, halides, three metallocenes and OsO4), ωB97M-V is off by a mean of 0.31 Å³ (3.6%), which passes the limit of 6% that was set beforehand, as do its trends. It had no case like this one, so this counts as unchecked."], "vertical_ionisation_energy_eV": {"ωB97M-V": 9.69, "PBE0-D3(BJ)": 9.36, "r²SCAN-D4": 9.13, "B2GP-PLYP-D3(BJ)": 9.85, "CCSD(T)": 9.92}, "Hartree–Fock_orbitals_[binding_eV,kinetic_eV,electrons]": [[11.2, 40.3, 2, "moved to the ionisation energy"], [11.5, 34.0, 2], [12.4, 35.9, 2], [12.6, 44.6, 2], [14.1, 32.5, 4], [14.4, 27.4, 4], [14.9, 26.6, 4], [15.2, 25.6, 4], [15.9, 31.8, 4], [17.5, 30.2, 2], [18.8, 37.4, 2], [22.6, 38.7, 2], [25.0, 32.9, 4], [26.1, 30.2, 2], [27.4, 38.0, 2], [36.4, 68.0, 2], [305.2, 435.9, 10], [558.7, 794.4, 2]], "BEB_cross_section_Å²": {"10 eV": 0.0372, "12 eV": 0.336, "15 eV": 1.5, "20 eV": 5.61, "30 eV": 11.8, "50 eV": 17.1, "70 eV": 18.3, "100 eV": 18.0, "200 eV": 14.3, "500 eV": 8.39, "1000 eV": 5.08}, "its_peak": {"eV": 76, "Å²": 18.4}, "BEB_rate_coefficient_for_Maxwellian_electrons_m³_per_s": {"kT = 2 eV": {"value": 2.7e-16, "with_the_methods'_highest_and_lowest_ionisation_energies": [2.5e-16, 3.2e-16]}, "kT = 3 eV": {"value": 2.6e-15, "with_the_methods'_highest_and_lowest_ionisation_energies": [2.5e-15, 2.8e-15]}, "kT = 5 eV": {"value": 1.9e-14, "with_the_methods'_highest_and_lowest_ionisation_energies": [1.9e-14, 2e-14]}, "kT = 10 eV": {"value": 1.1e-13, "with_the_methods'_highest_and_lowest_ionisation_energies": [1.1e-13, 1.2e-13]}}, "on_G₀W₀'s_levels": {"G₀W₀_levels_[binding_eV,kinetic_eV,electrons,make-up]": [[10.1, 48.1, 2, "47% O 2p, 34% C 2p"], [10.7, 41.0, 2, "52% C 2p, 26% O 2p"], [11.5, 33.4, 2, "50% C 2p, 22% H 1s"], [11.5, 42.5, 2, "45% C 2p, 32% O 2p"], [13.3, 33.1, 4, "49% C 2p, 34% H 1s"], [13.6, 28.6, 4, "58% C 2p, 37% H 1s"], [14.1, 27.0, 4, "60% C 2p, 34% H 1s"], [14.2, 28.1, 2, "57% C 2p, 32% H 1s"], [14.4, 24.5, 2, "58% C 2p, 32% H 1s"], [14.7, 34.5, 2, "53% C 2p, 21% O 2p"], [14.9, 25.1, 2, "57% C 2p"], [16.2, 28.5, 2, "57% C 2p, 24% H 1s"], [17.2, 36.6, 2, "36% C 2p, 35% O 2p"], [20.4, 40.0, 2, "33% C 2s, 31% H 1s"], [22.1, 33.8, 4, "52% C 2s, 37% H 1s"], [22.9, 31.3, 2, "49% C 2s, 33% H 1s"], [24.1, 38.5, 2, "51% C 2s, 25% H 1s"], [30.8, 67.7, 2, "63% O 2s"], [279.3, 435.5, 10, "99% C 1s", "DFT's"], [522.3, 793.8, 2, "100% O 1s", "DFT's"]], "BEB_cross_section_Å²": {"12 eV": 0.413, "15 eV": 2.16, "20 eV": 6.91, "30 eV": 13.8, "50 eV": 19.3, "70 eV": 20.4, "100 eV": 19.9, "200 eV": 15.7, "500 eV": 9.14, "1000 eV": 5.52}, "its_peak": {"eV": 74, "Å²": 20.5}, "BEB_rate_coefficient_for_Maxwellian_electrons_m³_per_s": {"kT = 2 eV": 3.3e-16, "kT = 3 eV": 3.2e-15, "kT = 5 eV": 2.4e-14, "kT = 10 eV": 1.3e-13}, "agreement": "Its first level, at 10.11 eV, is 4% above ωB97M-V's vertical ionisation energy. Its peak is 11% above that on Hartree–Fock's levels, and its rate at kT = 3 eV is 25% above theirs."}, "in_ωB97M-V": {"dipole_moment_D": 0.96, "mean_polarisability_Å³": 13.9}, "atoms_in_ωB97X-D3(BJ)_Å": "Si 0.000 0.000 0.000; C 1.430 -0.944 -0.750; H 2.301 -0.282 -0.886; H 1.749 -1.781 -0.107; H 1.161 -1.355 -1.736; C 0.498 0.628 1.690; H 1.349 1.324 1.608; H 0.807 -0.193 2.357; H -0.333 1.166 2.174; C -0.520 1.405 -1.104; H -0.826 1.033 -2.094; H -1.371 1.951 -0.669; H 0.307 2.120 -1.249; C -2.702 -2.833 0.787; C -1.339 -2.173 0.889; O -1.331 -0.981 0.124; H -3.485 -2.157 1.164; H -2.934 -3.076 -0.261; H -2.728 -3.764 1.377; H -1.105 -1.948 1.947; H -0.555 -2.865 0.524", "run_times": ["ωB97X-D3(BJ) relaxations of a neutral species, with its vibrations, and its single points in four functionals and with spin–orbit coupling, and its ions at that structure, its Hartree–Fock orbitals and its dipole in small fields, in PySCF (21 atoms): 610 s on 8 vCPUs (AMD EPYC).", "ωB97X-D3(BJ) single points of a neutral and its cation, with the neutral's Hartree–Fock orbitals and G0W0 levels, in PySCF (21 atoms): 77 s on 8 vCPUs (AMD EPYC)."]}